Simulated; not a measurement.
{"material": "ZrRuP", "space_group": "P-62m (189)", "method": "Plane-wave PAW DFT in our DFT code, on a perfect, fully ordered crystal, which may really be disordered, or stable only at another pressure or temperature. The main method, r²SCAN, relaxed it at 0 K within its space group, and searched its primitive cell for a lower electronic or magnetic state. Its Fermi surface is in r²SCAN, PBEsol, LAK (the meta-GGA of Lebeda, Aschebrock and Kümmel), HSE06 and r²SCAN with spin–orbit coupling, all from that structure and any moments, with no further search. Spin–orbit coupling is left out unless it's named. The interpolated bands were cut into sheets at a row of energies, for a thermal mean at 295 K, and Chambers's formula was summed over the electrons' semiclassical orbits on them, without magnetic breakdown. Except in any section on phonons, the scattering isn't calculated. Every state is assumed to have either the same mean free path λ or the same relaxation time, whose size then cancels from the weak-field Hall coefficient. In r²SCAN with spin–orbit coupling the sheets are the program's coarser ones, since the run with the usual ones failed. The Hall tensors for assumed scattering in r²SCAN with spin–orbit coupling, at 295 K, and any bands' parts of them, come instead from further runs, in which our own code summed the weak-field limit of Chambers's formula over the sheets' triangles, with no orbits. Those sheets were cut at the usual accuracy, though in r²SCAN with spin–orbit coupling without the program's optional refinement.", "definitions": "The Hall tensor R is that of E = (R B) × J, and is negative for electrons. Its mean is a third of its trace. The Hall density is 1/|eR|, from that mean, and counts the carriers only for a single round pocket. ρλ is the resistivity times an equal path, and its mean is that of the mean conductivity. The Hall mobility is the size of the mean R over the mean resistivity, so in an anisotropic metal it mixes directions. It's left out where the anisotropy is extreme, or puts it above the mobility for every choice of axes. The ballistic conductance is per area of the named plane. x lies along a, y in the plane of a and b, and z at right angles to both.", "tests": "Our tests, as shares of a Hall tensor's largest component (or of 0.5e-10 m³/C, if that is more), for assumed scattering: in the main method, finer meshes and sheets moved about 4,000 metals' tensors at 0 K by a median 0.3%, about one in 100 by over 10%, and the worst by 56%. Our own sum over the triangles stands in for the orbits where the usual sheets failed, where ρλ differs over tenfold between directions, or where the tensors at 0 and 295 K lie very far apart. In PBEsol, VASP with BoltzTraP2 repeated 131 cells of up to 8 atoms within a median 2.5% for equal paths and 5% for equal times, though a tenth were over about 20% off, and the worst 73%. The finer settings moved the mean transverse magnetoresistance at 100 T nm by a median 0.3% of itself and up to 20%, where it's over 0.001%. HSE06's k-mesh is twice as coarse as the others', and neither it nor the phonons' meshes were tested.", "lab_check": "Our Hall coefficients missed their lab check, which was fixed beforehand for equal paths. In 15 nonmagnetic compounds at room temperature, two of them silicides and none an aluminide, the main method's differed from the measured ones by a median 59%, with one sign wrong, and 5 of 14 elements' signs were wrong too. For equal times the compounds' differed by 57%, with no sign wrong. With the phonons' own scattering they differed by 39%, with no sign wrong, in the 14 that gave a value. Most of the measurements are of films or were read off figures, and three doubtful ones were left out. Other studies of three of our worst misses, which we looked for only afterwards, differ from those used by up to tenfold and lie nearer to ours, so these figures may overstate our errors up to twofold.", "series": ["Crystals in P-62m with 1+2 P, 3 Ru and 3 X in the primitive cell: Hall coefficients", "Crystals in P-62m with 1+2 P, 3 Zr and 3 X in the primitive cell: Hall coefficients", "Crystals in P-62m with 3 Ru, 3 Zr and 1+2 X in the primitive cell: Hall coefficients"], "doubts": ["Some of these results are doubtful; see the notes after them."], "with_the_phonons'_scattering": "Its phonons weren't calculated, so its stability is unchecked too.", "Hall_coefficient_at_295_K_for_assumed_scattering_1e-10_m3_C": {"r²SCAN": {"equal_mean_free_paths": {"field along a": 0.133, "field along c": 20.0, "mean": 6.76}, "equal_relaxation_times": {"field along a": -0.156, "field along c": 18.2, "mean": 5.97}}, "PBEsol": {"equal_mean_free_paths": {"field along a": 0.649, "field along c": 21.7, "mean": 7.68}, "equal_relaxation_times": {"field along a": 0.253, "field along c": 19.3, "mean": 6.59}}, "LAK": {"equal_mean_free_paths": {"field along a": -0.02, "field along c": 17.3, "mean": 5.77}, "equal_relaxation_times": {"field along a": -0.204, "field along c": 16.9, "mean": 5.51}}, "HSE06": {"equal_mean_free_paths": {"field along a": 1.61, "field along c": 11.7, "mean": 4.98}, "equal_relaxation_times": {"field along a": 2.0, "field along c": 14.4, "mean": 6.15}}, "r²SCAN with spin–orbit coupling": {"equal_mean_free_paths": {"field along a": -0.126, "field along c": 19.9, "mean": 6.56}, "equal_relaxation_times": {"field along a": -0.896, "field along c": 18.4, "mean": 5.53}}}, "its_mean_for_equal_paths": {"sign": "All 5 methods with a value have it positive, though they share that assumption.", "range_across_methods_1e-10_m3_C": 2.7, "as_percent_of_their_mean_size": 43.0}, "from_that_mean": {"r²SCAN": {"sign": "as of holes", "Hall_density_1e22_per_cm3": 0.924, "Hall_density_per_atom": 0.141, "Hall_mobility_for_each_nm_of_path_cm2_V_s": 4.34}, "PBEsol": {"sign": "as of holes", "Hall_density_1e22_per_cm3": 0.813, "Hall_density_per_atom": 0.124, "Hall_mobility_for_each_nm_of_path_cm2_V_s": 4.97}, "LAK": {"sign": "as of holes", "Hall_density_1e22_per_cm3": 1.08, "Hall_density_per_atom": 0.165, "Hall_mobility_for_each_nm_of_path_cm2_V_s": 3.68}, "HSE06": {"sign": "as of holes", "Hall_density_1e22_per_cm3": 1.25, "Hall_density_per_atom": 0.191, "Hall_mobility_for_each_nm_of_path_cm2_V_s": 2.67}, "r²SCAN with spin–orbit coupling": {"sign": "as of holes", "Hall_density_1e22_per_cm3": 0.952, "Hall_density_per_atom": 0.145, "Hall_mobility_for_each_nm_of_path_cm2_V_s": 4.05}}, "by_band_in_r²SCAN_for_equal_paths": {"about": "The bands near the Fermi level, upwards in energy, but for those with next to no part. Two that a screw axis sticks together on a face of the zone count as one.", "bands": [{"percent_of_the_conductivity": 0.4, "part_of_the_mean_Hall_coefficient_1e-10_m3_C": 0.285}, {"percent_of_the_conductivity": 40.4, "part_of_the_mean_Hall_coefficient_1e-10_m3_C": 5.1}, {"percent_of_the_conductivity": 55.1, "part_of_the_mean_Hall_coefficient_1e-10_m3_C": 2.64}, {"percent_of_the_conductivity": 4.1, "part_of_the_mean_Hall_coefficient_1e-10_m3_C": -1.27}]}, "magnetoresistance": {"about": "The rise of the resistivity in a field, in % and to no finer than 0.001, for equal paths. It depends only on the field times the path. A mean is over fields and currents along x, y and z. These values have no lab check.", "transverse_mean": {"r²SCAN": {"100 T nm": 2.6, "1000 T nm": 58.0}, "PBEsol": {"100 T nm": 2.7, "1000 T nm": 63.0}, "LAK": {"100 T nm": 2.4, "1000 T nm": 55.0}, "HSE06": {"100 T nm": 1.6, "1000 T nm": 32.0}, "r²SCAN with spin–orbit coupling": {"100 T nm": 2.5, "1000 T nm": 56.0}}, "longitudinal_mean": {"r²SCAN": {"100 T nm": 1.3, "1000 T nm": 27.0}, "PBEsol": {"100 T nm": 1.3, "1000 T nm": 27.0}, "LAK": {"100 T nm": 1.2, "1000 T nm": 27.0}, "HSE06": {"100 T nm": 0.72, "1000 T nm": 15.0}, "r²SCAN with spin–orbit coupling": {"100 T nm": 1.2, "1000 T nm": 26.0}}, "in_r²SCAN_at_100_T_nm": {"field along x": {"current along x": 1.8, "current along y": 3.9, "current along z": 0.89}, "field along y": {"current along x": 3.9, "current along y": 1.8, "current along z": 0.89}, "field along z": {"current along x": 3.0, "current along y": 3.0, "current along z": 0.19}}}, "Fermi_surface": {"r²SCAN": {"rho_lambda_1e-16_ohm_m2": {"along a": 32.4, "along c": 7.64, "mean": 15.6}, "mean_speed_1e5_m_s": 2.74, "ballistic_conductance_1e15_S_m2": {"(0001)": 0.739, "(10-10)": 0.282, "(11-20)": 0.281, "(10-11)": 0.647}}, "PBEsol": {"rho_lambda_1e-16_ohm_m2": {"along a": 32.5, "along c": 7.53, "mean": 15.4}, "mean_speed_1e5_m_s": 2.63, "ballistic_conductance_1e15_S_m2": {"(0001)": 0.752, "(10-10)": 0.283, "(11-20)": 0.283, "(10-11)": 0.654}}, "LAK": {"rho_lambda_1e-16_ohm_m2": {"along a": 31.4, "along c": 7.81, "mean": 15.7}, "mean_speed_1e5_m_s": 2.76, "ballistic_conductance_1e15_S_m2": {"(0001)": 0.725, "(10-10)": 0.289, "(11-20)": 0.287, "(10-11)": 0.639}}, "HSE06": {"rho_lambda_1e-16_ohm_m2": {"along a": 28.1, "along c": 11.1, "mean": 18.6}, "mean_speed_1e5_m_s": 3.27, "ballistic_conductance_1e15_S_m2": {"(0001)": 0.542, "(10-10)": 0.296, "(11-20)": 0.293, "(10-11)": 0.492}}, "r²SCAN with spin–orbit coupling": {"rho_lambda_1e-16_ohm_m2": {"along a": 33.7, "along c": 7.95, "mean": 16.2}, "mean_speed_1e5_m_s": 2.74, "ballistic_conductance_1e15_S_m2": {"(0001)": 0.709, "(10-10)": 0.271, "(11-20)": 0.269, "(10-11)": 0.622}}}, "at_0_K": {"Hall_coefficient_1e-10_m3_C": {"r²SCAN": {"equal_mean_free_paths": {"field along a": 3.25, "field along c": 21.0, "mean": 9.15}, "equal_relaxation_times": {"field along a": 0.021, "field along c": 20.4, "mean": 6.82}}}, "largest_change_of_a_component_with_finer_meshes_and_sheets_in_r²SCAN": {"equal_mean_free_paths": {"1e-10_m3_C": 0.27, "percent_of_the_largest_component": 1.3}, "equal_relaxation_times": {"1e-10_m3_C": 0.056, "percent_of_the_largest_component": 0.3}}}, "copper_calculated_likewise": {"Hall_coefficient_at_295_K_1e-10_m3_C": {"with_the_phonons'_scattering": {"r²SCAN": -0.399, "PBEsol": -0.389, "RPBE": -0.477}, "equal_mean_free_paths": {"r²SCAN": -0.357, "PBEsol": -0.358, "LAK": -0.35, "HSE06": -0.375}, "equal_relaxation_times": {"r²SCAN": -0.452, "PBEsol": -0.453, "LAK": -0.444, "HSE06": -0.472}}, "transverse_magnetoresistance_at_100_T_nm_percent": {"r²SCAN": 0.027, "PBEsol": 0.027, "LAK": 0.027, "HSE06": 0.028}}, "structure_in_r²SCAN": {"conventional_cell": {"lengths_A": [6.4439, 6.4439, 3.8102], "angles_deg": [90.0, 90.0, 120.0]}, "primitive_vectors_A": [[6.4439, 0.0, 0.0], [-3.222, 5.5806, 0.0], [0.0, 0.0, 3.8102]], "fractional_sites": [["Zr", 0.4162, 0.0, 0.0], ["Zr", 0.0, 0.4162, 0.0], ["Zr", 0.5838, 0.5838, 0.0], ["Ru", 0.7552, 0.0, 0.5], ["Ru", 0.0, 0.7552, 0.5], ["Ru", 0.2448, 0.2448, 0.5], ["P", 0.0, 0.0, 0.0], ["P", 0.3333, 0.6667, 0.5], ["P", 0.6667, 0.3333, 0.5]]}, "notes_on_the_results": {"doubts": ["In HSE06 the program warned of a possible lower state, with a gap or unpaired spins, though true metals can get that warning too. None was searched for.", "For a field along at least one axis, the Hall coefficient's sign depends on the scattering.", "In r²SCAN its ρλ differs 4.3-fold between directions, so a polycrystal's Hall coefficient can lie far from this mean."]}, "run_times": ["r²SCAN relaxation of the crystal, with a search for lower electronic states, in our DFT code (9 atoms): 57 s on 32 vCPUs (AMD EPYC).", "r²SCAN Fermi sheets at 295 K, with their orbits in a magnetic field, in our DFT code (9 atoms): 301 s on 16 vCPUs (AMD EPYC).", "r²SCAN Fermi sheets at 0 K, with their orbits in a magnetic field, in our DFT code, 2 runs (9 atoms): 42 to 115 s each on 16 vCPUs (Intel Xeon).", "PBEsol Fermi sheets at 295 K, with their orbits in a magnetic field, in our DFT code (9 atoms): 167 s on 16 vCPUs (AMD EPYC).", "LAK Fermi sheets at 295 K, with their orbits in a magnetic field, in our DFT code (9 atoms): 405 s on 16 vCPUs (Intel Xeon).", "HSE06 Fermi sheets at 295 K, with their orbits in a magnetic field, in our DFT code (9 atoms): 447 s on 16 vCPUs (Intel Xeon).", "r²SCAN with spin–orbit coupling Fermi sheets at 295 K, with their orbits in a magnetic field, in our DFT code, in which at least one calculation stopped for want of memory: 186 s on 16 vCPUs (AMD EPYC).", "r²SCAN with spin–orbit coupling Fermi sheets at 295 K, with their orbits in a magnetic field, in our DFT code (9 atoms): 58 s on 16 vCPUs (AMD EPYC).", "r²SCAN with spin–orbit coupling Fermi sheets at 295 K, for the sum over their triangles, in our DFT code (9 atoms): 138 s on 16 vCPUs (Intel Xeon)."]}